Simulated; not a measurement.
{"formula": "LaCeAg2Sb4", "space_group": "P4mm", "property": "Bader charges", "method": {"name": "r²SCAN+rVV10, with Bader's analysis of the density", "program": "our DFT code", "known_error": "In our tests on over 100 crystals, our DFT code's and VASP's mean charges of an element differed by 0.01 e in the median, and by about 0.3 e at most, in perchlorates, where our DFT code's match a calculation with all the electrons."}, "notes": ["Sites are numbered by element in the order of the structure's list, and are given only where an element's atoms differ by 0.05 e or more.", "A Bader charge is not an oxidation state: in a salt it's usually smaller, and in an alloy it also counts how the atoms share the space.", "Our own script averages the atoms' charges, and gives any maximum of the density on a bond between two like atoms of a non-metal or metalloid to those atoms.", "Electrons between the atoms, as in an electride, count as an atom's unless the density has a maximum there.", "The values leave out spin–orbit coupling.", "The remaining notes are on the crystal's structure and ground state.", "r²SCAN leaves the 4f electron of trivalent Ce at the Fermi level, which can make an insulator a metal. A partly filled 4f shell has several states in r²SCAN, and a calculation can end in one that is up to 0.1 eV per atom above the lowest.", "r²SCAN+rVV10 can give a metal moments that are too large, or that the real one lacks, and can choose the wrong order."], "caution": "The crystal's structure or ground state is in some doubt; see the notes after the results.", "structure": {"cell": {"a": 4.382, "c": 10.779}, "sites": [["La", "1a", 0, 0, 0], ["Ce", "1b", 0.5, 0.5, 0.4747], ["Ag", "2c", 0.5, 0, 0.7333], ["Sb", "1a", 0, 0, 0.5604], ["Sb", "1b", 0.5, 0.5, 0.9038], ["Sb", "2c", 0.5, 0, 0.2413]], "relaxed_in": "r²SCAN+rVV10", "starting_structure": "a calculated one from the Open Quantum Materials Database"}, "values": {"mean_charges_e": {"La": 1.52, "Ce": 1.48, "Ag": -0.16, "Sb": -0.67}, "charges_of_unlike_sites_e": {"Sb1": -0.76, "Sb2": -0.8, "Sb3": -0.55}, "mean_basin_volumes_Å3": {"La": 22.8, "Ce": 21.7, "Ag": 20.2, "Sb": 30.5}}, "ground_state": {"method": "r²SCAN+rVV10", "program": "our DFT code", "energy_above_hull_meV_per_atom": 0, "magnetic_order": "ferromagnetic", "kind_of_order_is_decided_in_this_method": false}, "notes_on_the_results": {"notes": ["The remaining notes are on the crystal's structure and ground state.", "The magnetic order is undecided, since the lowest states are too close to rank with confidence.", "The magnetic order is in doubt, since the runs that ranked the orders may have filled the orbitals differently."]}, "run_times": {"this_property": ["Our DFT code, r²SCAN+rVV10 single point with Bader charges (8 atoms, 432 k-points, spin-polarised): 40 s on 16 vCPUs (Intel Xeon)."]}}